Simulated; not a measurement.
{"formula": "BaSrYSbO6", "space_group": "P222", "property": "effective masses", "method": {"name": "r²SCAN without spin–orbit coupling or phonons, as the bare bands' conductivity masses, averaged over each edge's carriers at 300 K", "program": "The DFT code and BoltzTraP2 26.3.1", "known_error": "In our tests against HSE06 with spin–orbit coupling, r²SCAN's mean masses were 8% off for the electrons of 12 semiconductors and 13% off for the holes of nine, which were mostly too light."}, "notes": ["A carrier's mass is the harmonic mean over directions.", "The distance to the next band is the least at one k-point, among the states within 0.1 eV of the edge.", "The remaining notes are on the crystal's structure and ground state.", "The gap in r²SCAN is typically 20 to 30% too narrow, by our tests."], "caution": "The crystal's structure or ground state is in some doubt; see the notes after the results.", "structure": {"cell": {"a": 8.356, "b": 8.343, "c": 8.365}, "sites": [["Ba", "1a", 0, 0, 0], ["Ba", "1b", 0.5, 0, 0], ["Ba", "1c", 0, 0.5, 0], ["Ba", "1h", 0.5, 0.5, 0.5], ["Sr", "1d", 0, 0, 0.5], ["Sr", "1e", 0.5, 0.5, 0], ["Sr", "1f", 0.5, 0, 0.5], ["Sr", "1g", 0, 0.5, 0.5], ["Y", "4u", 0.2502, 0.2504, 0.7484], ["Sb", "4u", 0.2499, 0.2508, 0.2529], ["O", "4u", 0.0138, 0.2753, 0.2405], ["O", "4u", 0.2313, 0.2794, 0.4872], ["O", "4u", 0.2232, 0.0146, 0.278], ["O", "4u", 0.2622, 0.2293, 0.0154], ["O", "4u", 0.2816, 0.4857, 0.225], ["O", "4u", 0.4855, 0.2208, 0.2725]], "relaxed_in": "r²SCAN", "starting_structure": "a calculated one from the Materials Project"}, "values": {"electron_mass_mₑ": 0.44, "electron_masses_by_direction_mₑ": {"along c": 0.44, "along a": 0.44, "along b": 0.45}, "electron_density_of_states_mass_mₑ": 0.43, "effective_density_of_conduction_states_at_300_K_per_cm3": 7.1e+18, "conduction_bottom_at": "Γ", "distance_to_the_next_conduction_band_eV": 0.13, "hole_mass_mₑ": 2.6, "hole_masses_by_direction_mₑ": {"along c": 2.0, "along a": 2.2, "along b": 4.6}, "hole_density_of_states_mass_mₑ": 3.5, "effective_density_of_valence_states_at_300_K_per_cm3": 1.7e+20, "valence_top_at": "Γ", "distance_to_the_next_valence_band_eV": 0.0}, "ground_state": {"method": "r²SCAN", "program": "dft", "energy_above_hull_meV_per_atom": 15, "magnetic_order": "none"}, "notes_on_the_results": {"notes": ["The remaining notes are on the crystal's structure and ground state.", "Learned potentials relaxed some other structures of this formula and put them higher, and DFT didn't calculate them, so one may still be lower."]}, "run_times": {"this_property": ["r²SCAN single point with band energies, 6 runs (40 atoms, 3×3×3 k-mesh): from 29 s (bands at 25 k-points) to 3.6 min (bands at 320 k-points) on 16 vCPUs (AMD EPYC), summing to 12 min.", "BoltzTraP2, band interpolation and Boltzmann transport (40 atoms, 14 bands, 364 irreducible k-points): 8 s on 4 vCPUs (Intel Xeon).", "Together these used 3.3 vCPU-hours."]}}